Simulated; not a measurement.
{"formula": "PI3", "space_group": "P6_3", "property": "refractive index and optical absorption", "method": {"name": "r²SCAN+rVV10 by independent particles, moved to HSE06's gap, without excitons, local fields, phonons or spin–orbit coupling", "program": "dft", "known_error": "In our tests on three crystals of molecules or rare-gas atoms the refractive index was 6 to 9% too high, partly because their relaxed cells are denser than the measured ones."}, "notes": ["Local fields, which are strong in a molecule or a molecular ion, would lower the index most along its bonds, and can halve the birefringence. If p, d or f levels of I form a band edge, spin–orbit coupling mixes them, which can brighten a weak or forbidden transition, though not one that parity forbids.", "The onsets rest on HSE06's gap, which is too narrow in such crystals, and leave out excitons, which lower a real edge and so take back much of that error, or reverse it. In our two tests, that gap lay 0.3 and 0.4 eV above the measured edge of absorption.", "Coordinates of k are in the reciprocal axes of the conventional cell.", "The remaining notes are on the crystal's structure and ground state.", "A real form can lie above another if it is made at high pressure or temperature. DFT can also misrank two forms, as r²SCAN puts rutile above anatase, and hcp Co above bcc.", "In a crystal of molecules, the gap in r²SCAN+rVV10 was typically 35 to 45% narrower than by G₀W₀ in our tests.", "With spin–orbit coupling a gap in r²SCAN+rVV10 is usually too narrow, so it needn't be nearer the real one than the gap without."], "caution": "Some of these results are doubtful; see the notes after them.", "structure": {"cell": {"a": 7.066, "c": 7.301}, "sites": [["P", "2b", "1/3", "2/3", 0], ["I", "6c", 0.025, 0.3398, 0.8561]], "relaxed_in": "r²SCAN+rVV10", "starting_structure": "a calculated one from the Materials Project"}, "values": {"refractive_index_at_long_wavelengths": 2.37, "electronic_permittivity": 5.61, "refractive_index_at_589_nm": 2.6, "refractive_index_at_589_nm_by_polarisation": {"across c": 2.72, "along c": 2.36}, "birefringence_at_long_wavelengths": 0.302, "birefringence_at_589_nm": 0.359, "abbe_number": null, "onset_of_direct_absorption_at_1_per_μm_eV": 2.75, "onset_above_band_gap_eV": 0.01, "onset_of_direct_absorption_at_10_per_μm_eV": 3.05, "direct_absorption_at_589_nm_per_μm": 0, "efficiency_of_an_ideal_solar_cell_0.5_μm_thick_by_direct_absorption_percent": 7.8}, "ground_state": {"method": "r²SCAN+rVV10", "program": "dft", "energy_above_hull_meV_per_atom": 12, "magnetic_order": "none"}, "notes_on_the_results": {"notes": ["Every transition is moved up by 0.57 eV, which makes the least direct gap 2.75 eV, as in HSE06. That is also its band gap, to within 0.02 eV.", "The transition across r²SCAN+rVV10's least direct gap, at a point near k = (0.33, 0.33, 0.16), is weak: its Kane energy 2|p|²/m is 0.34 eV, as a mean over polarisations (0.00 across c and 1.0 along c). The first transition at that point whose mean Kane energy is 1 eV or more lies 0.93 eV higher.", "The polarisations' onsets lie close together: their spread, from where one reaches 1 per μm to where all do, is 0.05 eV.", "Up to 10 eV, the mean ε₂, smoothed by 0.1 eV, has peaks of 7.9 at 3.6 eV, 4.7 at 6.9 eV and 7.8 at 8.7 eV.", "The mean index rises by 0.2658 from 656 to 486 nm, for an Abbe number of 6.0, which doesn't count, since the crystal absorbs at or near those wavelengths.", "Sunlight (AM1.5G) offers 3.7 mA/cm² above the band gap of 2.74 eV, of which a film 500 nm thick on a mirror, with no reflection at its front, absorbs 3.5. With only the radiative loss of a perfect absorber with that gap, a film's efficiency would be 7.8%.", "Spin–orbit coupling, which is left out, narrows the least direct gap by 0.19 eV, and may move the onsets by as much.", "The remaining notes are on the crystal's structure and ground state.", "Another structure of this formula, one built by analogy with a form of AsI₃, in space group R-3, lies 11 meV per atom below the crystal."]}, "run_times": {"this_property": ["HSE06 single point with band energies (8 atoms, 4×4×4 k-mesh, bands at 4 k-points): 40 s on 16 vCPUs (AMD EPYC).", "r²SCAN+rVV10 single point with independent-particle optics (8 atoms, 4×4×4 k-mesh, 110 bands, k·p interpolation between the k-points): 23 s on 4 vCPUs (AMD EPYC).", "r²SCAN+rVV10 single point with independent-particle optics (8 atoms, 4×4×4 k-mesh, 1 k-point for the optics, 18 empty bands): 23 s on 4 vCPUs (AMD EPYC).", "Together these used 14 vCPU-minutes."]}}